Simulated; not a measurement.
{"formula": "Cd5SeS4", "space_group": "R3m", "property": "point defect", "of": {"defect": "Tb on Cd's site", "site": ["Cd", "3a", 0, 0, 0.7976]}, "method": {"name": "r²SCAN+rVV10 supercell at one k-point, searched from several starting structures in PBEsol, corrected for its size, and set against HSE06's band edges, with the 4f electrons of Tb held in the core, as many as Tb³⁺ has", "program": "VASP 6.6.1, with our DFT code for the band edges and the permittivity, and pydefect 0.10.1 for the correction", "known_error": "This sort of defect wasn't checked systematically, but donors' levels deeper than 0.1 eV were 0.4 eV from measured ones on average, and anion vacancies' 0.6 eV; any level at which the 4f shell of Tb gains or loses an electron is missing, and so is any charge that needs one; formation energies were 0.5 eV off for Schottky and Frenkel pairs, nearly all in halides, and a like calculation of neutral oxygen vacancies was 0.8 eV off."}, "notes": ["The 4f electrons of Tb are held in the core, so any band edge, level or trapping that they would bring is left out.", "A DX centre isn't ruled out, since the search has missed that deep state of charge −1 in other such donors. Only the nearest neighbours are listed, so longer bonds may be left out.", "The remaining notes are on the crystal's structure and ground state.", "The gap in r²SCAN+rVV10 is typically 20 to 30% too narrow, by our tests."], "structure": {"cell": {"a": 4.171, "c": 51.133}, "sites": [["Cd", "3a", 0, 0, 0], ["Cd", "3a", 0, 0, 0.1965], ["Cd", "3a", 0, 0, 0.3987], ["Cd", "3a", 0, 0, 0.5955], ["Cd", "3a", 0, 0, 0.7976], ["Se", "3a", 0, 0, 0.6471], ["S", "3a", 0, 0, 0.0494], ["S", "3a", 0, 0, 0.2461], ["S", "3a", 0, 0, 0.4483], ["S", "3a", 0, 0, 0.8472]], "relaxed_in": "r²SCAN+rVV10", "starting_structure": "a calculated one from the Alexandria database"}, "values": {"host_band_gap_eV": 1.71, "stable_charges": [1, 0], "transition_levels": [{"charges": "+1/0", "above_valence_band_eV": 1.69, "below_conduction_band_eV": 0.02, "kind": "shallow donor"}], "formation_energy_with_fermi_level_at_valence_band_top_eV": {"+1": -0.35, "0": 1.34}, "formation_energy_with_fermi_level_in_mid_gap_eV": 0.5, "growth_for_these_energies": {"favours_the_defect": "most", "chemical_potentials_from_elements_at_0_K_eV": {"Tb": -3.76, "Cd": 0.0}, "in_equilibrium_with": ["the phases into which the crystal would decompose, in its place", "elemental Cd", "solid CdSe from the Materials Project", "solid Tb₂S₃ from the Materials Project"]}}, "ground_state": {"method": "r²SCAN+rVV10", "program": "our DFT code", "energy_above_hull_meV_per_atom": 7, "magnetic_order": "none"}, "notes_on_the_results": {"notes": ["Charges from +1 to −1 were calculated, in a supercell of 70 atoms whose images lie 11.0 Å apart. There, at one k-point, VASP relaxed ten defect structures with PBEsol, and then, with r²SCAN+rVV10, the best at each charge that the defect held. A relaxation stops, often at its first step in the second functional, once it is predicted to gain under 4 meV more in the first or 8 meV in the second, and that gain is counted. One that runs out of steps may have up to 50 meV left. The size correction (after Kumagai and Oba) uses a static permittivity of 9.1 to 9.2 by axis. Of three sites it is on the one that is lowest at a charge of +1, by 0.01 and 0.30 eV in PBEsol. Its other charges were started only there, and on another site its levels may differ. Of the five sites that Cd has, only three were calculated.", "Aligned by the mean electrostatic potential, HSE06's valence-band top lies 0.30 eV below r²SCAN+rVV10's, and its conduction-band bottom 0.26 eV above r²SCAN+rVV10's, whose gap is 1.15 eV with the supercell's settings. Unless it is said below, a deep level stays put while those edges move, so its depth changes by that edge's shift.", "The level (+1/0) is shallow: no deeper state of its electron was found by a search that began in PBEsol, and a hydrogen-like model with a calculated band mass of 0.15 free-electron masses binds it by roughly 0.024 eV.", "At a charge of +1, it has 4 S at 2.61 Å, where Cd had 4 S at 2.54 Å.", "These energies put the crystal 7 meV per atom above its competing phases, which is within the functional's error, so the chemical potentials are those at which those phases coexist.", "With the Fermi level less than 0.35 eV above the valence-band top its energy is below zero, so it would form until it had pushed the Fermi level back."]}, "run_times": {"this_property": ["Our DFT code, r²SCAN single point, 2 runs (10 atoms): 5 s (49 k-points) and 12 s (196 k-points) on 4 vCPUs (Intel Xeon).", "Our DFT code, r²SCAN single point with band energies, 3 runs (10 atoms): from 11 s (100 k-points, bands at 4 k-points) to 26 s (49 k-points, bands at 3 k-points) on 4 vCPUs (Intel Xeon), summing to 53 s.", "Our DFT code, HSE06 single point (10 atoms, 100 k-points): 60 s on 16 vCPUs (Intel Xeon).", "Our DFT code, r²SCAN DFPT Γ-point phonons, permittivity and Born charges with their ground state (10 atoms, 121 k-points, 864-point k-mesh for the field's response in a reduced basis): 24 min on 16 vCPUs (Intel Xeon).", "pydefect, finite-size charge corrections, 9 runs: 2 to 3 s each on 4 vCPUs (Intel Xeon), summing to 20 s.", "Its runs, timed or not, include those on the perfect crystal, and any on an element, but not those behind its hull of competing phases."]}}